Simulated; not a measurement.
{"formula": "RhVO4", "space_group": "Cmcm", "property": "relaxed structure and formation energy", "method": {"name": "r²SCAN", "program": "dft", "known_error": "On oxides and halides in our tests, it missed measured formation enthalpies by 0.07 eV per atom and volumes by 1% on average. Its competing phases and elements may have used any of our builds. Put on one zero, their energies agreed within 0.13 meV per atom in nine of ten, but about one magnetic run in fifty ended in another state."}, "notes": ["A learned potential took the relaxation's first steps, and DFT finished it. No distortion of lower symmetry was looked for, except any that an order of spins or orbitals brings, so the crystal may be unstable against one.", "The hull is built from a list of measured and predicted phases of these elements, in the same method. Most of those were relaxed by a learned potential and then loosely by DFT, which in a few left the potential's cell as it was.", "In our tests the cohesive energies of 22 transition metals missed by 0.4 eV per atom on average, and a compound carries its elements' errors in proportion.", "A label such as O1 counts that element's sites, in the structure's order.", "The formation energy is relative to fcc Rh, bcc V and O₂ molecules."], "caution": "Some of these results are doubtful; see the notes after them.", "structure": {"cell": {"a": 5.555, "b": 8.363, "c": 6.203}, "sites": [["Rh", "4a", 0, 0, 0], ["V", "4c", 0, 0.3536, 0.25], ["O", "8f", 0, 0.2356, 0.0357], ["O", "8g", 0.2344, 0.9778, 0.25]], "relaxed_in": "r²SCAN", "before_relaxation": {"source": "a calculated one from the Open Quantum Materials Database", "space_group": "Cmcm", "cell": {"a": 5.604, "b": 8.273, "c": 6.213}, "sites": [["Rh", "4a", 0, 0, 0], ["V", "4c", 0, 0.3579, 0.25], ["O", "8f", 0, 0.2396, 0.029], ["O", "8g", 0.2339, 0.9852, 0.25]]}}, "values": {"formation_energy_eV_per_atom": -1.857, "energy_above_hull_meV_per_atom": 0, "cohesive_energy_eV_per_atom": 5.44, "band_gap_eV": 0.77, "gap_is_direct": false, "least_direct_gap_eV": 0.98, "density_g_per_cm3": 5.02, "volume_Å3_per_atom": 12.01, "magnetic_order": "none", "dimensions_of_bonding": 3, "is_polar": false, "nearest_neighbours_Å": {"V–O": 1.66, "Rh–O": 1.98}, "neighbours": {"Rh": "6 O (2 at 1.98 and 4 at 2.03 Å) [RhO₆ octahedron, angles 80 to 100°]", "V": "4 O (2 at 1.66 and 2 at 1.80 Å) [VO₄ tetrahedron]", "O1": "1 V at 1.66 Å and 1 Rh at 1.98 Å (V–O–Rh 133°)", "O2": "1 V at 1.80 Å and 2 Rh at 2.03 Å"}, "shortest_distances_of_other_pairs_Å": {"Rh–Rh": 3.1, "Rh–V": 3.34, "V–V": 3.95}, "lowest_mixture_of_other_formulas": [{"formula": "V2O5", "space_group": "P4/n", "share_of_atoms": 0.583, "formation_energy_eV_per_atom": -2.478, "structure_is_from": "our own calculations"}, {"formula": "Rh2O3", "space_group": "Pbca", "share_of_atoms": 0.417, "formation_energy_eV_per_atom": -0.894, "structure_is_from": "the Materials Project"}], "energy_above_that_mixture_meV_per_atom": -39}, "notes_on_the_results": {"notes": ["Through its 6 O, Rh shares edges with 2 Rh, and corners with 6 V. Through its 4 O, V shares corners with 6 Rh.", "The V₂O₅ in the mixture lies 12 meV per atom below a measured form, which is in space group Pmmn (COD 2020756).", "Another structure of this formula, one from our own calculations in space group P2_1, lies 5 meV per atom above the crystal, which counts as a tie, and its volume is about 16% smaller.", "The relaxed crystal is itself among the listed phases, one from our own calculations.", "No lower state came from starting with parallel spins.", "The band gap is indirect, from the zone-boundary point k = (0.5, 0.5, 0) to Γ. The least direct gap lies at the zone-boundary point k = (0.5, 0.5, 0). Here k is in the reciprocal axes of the conventional cell.", "In our tests on compounds of Rh, Ir, Pd, Pt or Au with oxygen or a halogen, so narrow a gap in r²SCAN was typically 45 to 65% narrower than HSE06's, which may itself be too wide."]}, "run_times": {"relaxation_and_ground_state": ["The learned potential PET-OMat, first guess at the structure, which DFT may not use (12 atoms): 10 s on 4 vCPUs (AMD EPYC).", "r²SCAN single point, 5 runs (12 atoms): from 8 s (96 k-points, light settings) to 19 s (384 k-points) on 4 vCPUs (AMD EPYC), summing to 64 s.", "r²SCAN relaxation (12 atoms, 128 k-points, 7 steps): 22 s on 4 vCPUs (AMD EPYC).", "r²SCAN single point with band energies (12 atoms, 144 k-points, bands at 172 k-points): 11 s on 16 vCPUs (AMD EPYC).", "r²SCAN single point with band energies (12 atoms, 144 k-points, bands at 9 k-points): 12 s on 4 vCPUs (AMD EPYC).", "Together these used 10 vCPU-minutes."]}}